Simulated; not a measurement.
{"formula": "SrYAgSeS2", "space_group": "Cmcm", "property": "phonon spectrum", "method": {"name": "harmonic phonons by finite displacements in r²SCAN", "program": "Our DFT code for the forces and phonopy 4.13 for the interpolation, with our own scripts for the force constants and sums", "known_error": "In our tests of r²SCAN, 11 of 136 crystals with a measured structure had an imaginary mode, and in 7 crystals whose lowest mode was at 20i to 73i cm⁻¹, VASP's lay within 9 cm⁻¹ of it."}, "notes": ["The force constants are from frozen waves at 6 distinct wavevectors, on a superlattice that is at least 8 Å across.", "The LO–TO splitting is from Born charges and ε∞ found by perturbation theory in our DFT code with r²SCAN.", "The optical frequencies at Γ are without the shift of the longitudinal modes.", "The zone's boundary is listed only where a wave doubles the cell.", "The dispersion's lines are in the reciprocal axes of the conventional cell, and run from Γ up to the wave that doubles the primitive cell. A point with * is interpolated, which is least sure for the lowest branches, and can make a real mode imaginary. At ζ = 0 the longitudinal modes have their shift for that direction. On a superlattice under 10 Å across, a low mode with * can be off by half or more, as one was in our test of HfVGe.", "A negative frequency is an imaginary one.", "Wavevectors q are in the reciprocal axes of the conventional cell. After ≡ comes the shortest equivalent one.", "The remaining notes are on the crystal's structure and ground state.", "r²SCAN puts Cu's and Ag's filled d levels too high, so such a compound's gap is typically 0.6 to 1.1 eV too narrow, and can close."], "caution": "Some of these results are doubtful; see the notes after them.", "structure": {"cell": {"a": 4.06, "b": 13.579, "c": 10.621}, "sites": [["Ag", "4c", 0, 0.4747, 0.25], ["Sr", "4c", 0, 0.765, 0.25], ["Y", "4a", 0, 0, 0], ["Se", "4c", 0, 0.0961, 0.25], ["S", "8f", 0, 0.3667, 0.0605]], "relaxed_in": "r²SCAN", "starting_structure": "a calculated one from the Open Quantum Materials Database"}, "values": {"has_imaginary_modes": true, "most_imaginary_frequency_cm-1": -31, "most_imaginary_at": "q = (1, 0, 0) ≡ (0, 1, 0)", "highest_frequency_cm-1": 290, "optical_frequencies_at_gamma_cm-1": [34, 49, 53, 63, 71, 72, 82, 88, 94, 95, 98, 101, 120, 132, 133, 139, 147, 160, 161, 172, 175, 179, 180, 182, 185, 198, 222, 240, 240, 256, 270, 272, 277], "highest_longitudinal_frequency_at_gamma_cm-1": 287, "frequencies_at_zone_boundary_cm-1": {"q = (1, 0, 0) ≡ (0, 1, 0)": [-31, 46, 49, 55, 56, 66, 67, 69, 74, 76, 87, 89, 90, 92, 103, 111, 125, 128, 138, 161, 163, 166, 168, 175, 180, 183, 185, 191, 201, 221, 249, 251, 256, 268, 276, 290], "q = (0, 0, 1/2)": [-6, -6, 34, 34, 56, 56, 72, 72, 72, 72, 96, 96, 99, 99, 106, 106, 129, 129, 160, 160, 160, 160, 175, 175, 178, 178, 183, 183, 231, 231, 239, 239, 271, 271, 275, 275], "q = (1/2, 1/2, 0)": [38, 41, 54, 56, 67, 71, 72, 74, 76, 94, 105, 108, 109, 122, 124, 134, 136, 147, 157, 167, 176, 176, 181, 192, 196, 198, 200, 204, 208, 221, 235, 245, 258, 260, 264, 264], "q = (1, 0, 1/2) ≡ (0, 1, 1/2)": [38, 38, 53, 53, 62, 62, 68, 68, 71, 71, 90, 90, 96, 96, 101, 101, 116, 116, 159, 159, 161, 161, 172, 172, 180, 180, 185, 185, 224, 224, 243, 243, 262, 262, 284, 284], "q = (1/2, 1/2, 1/2)": [41, 41, 55, 55, 68, 68, 73, 73, 91, 91, 101, 101, 114, 114, 128, 128, 146, 146, 163, 163, 175, 175, 185, 185, 200, 200, 203, 203, 212, 212, 240, 240, 260, 260, 264, 264]}, "dispersion_cm-1": {"(ζ, 0, 0)": {"ζ = 0": [0, 0, 0, 34, 49, 53, 63, 71, 72, 82, 88, 94, 95, 98, 101, 120, 132, 133, 139, 147, 160, 172, 175, 179, 179, 182, 185, 198, 222, 240, 240, 256, 268, 270, 272, 277], "ζ = 1/2*": [35, 43, 55, 60, 62, 68, 72, 74, 75, 96, 105, 108, 108, 124, 126, 128, 134, 154, 157, 163, 176, 178, 181, 192, 196, 196, 200, 205, 209, 220, 235, 245, 258, 261, 264, 265], "ζ = 1": [-31, 46, 49, 55, 56, 66, 67, 69, 74, 76, 87, 89, 90, 92, 103, 111, 125, 128, 138, 161, 163, 166, 168, 175, 180, 183, 185, 191, 201, 221, 249, 251, 256, 268, 276, 290]}, "(0, ζ, 0)": {"ζ = 0": [0, 0, 0, 34, 49, 53, 63, 71, 72, 82, 88, 94, 95, 98, 101, 120, 133, 139, 146, 158, 160, 161, 172, 175, 179, 180, 185, 194, 198, 222, 240, 256, 270, 272, 272, 287], "ζ = 1/2*": [-19, 32, 40, 45, 52, 58, 59, 70, 74, 76, 89, 91, 94, 96, 107, 107, 130, 139, 142, 159, 161, 161, 170, 177, 179, 181, 186, 193, 200, 222, 241, 256, 264, 271, 273, 288], "ζ = 1": [-31, 46, 49, 55, 56, 66, 67, 69, 74, 76, 87, 89, 90, 92, 103, 111, 125, 128, 138, 161, 163, 166, 168, 175, 180, 183, 185, 191, 201, 221, 249, 251, 256, 268, 276, 290]}, "(0, 0, ζ)": {"ζ = 0": [0, 0, 0, 40, 49, 53, 63, 71, 72, 82, 88, 94, 95, 98, 114, 120, 132, 133, 147, 160, 161, 166, 172, 175, 179, 180, 182, 185, 222, 237, 240, 240, 270, 272, 272, 277], "ζ = 1/4*": [-12, 18, 24, 37, 45, 61, 63, 71, 72, 79, 91, 95, 97, 97, 110, 120, 124, 132, 154, 160, 161, 164, 173, 176, 177, 181, 182, 184, 225, 236, 239, 240, 270, 271, 274, 276], "ζ = 1/3*": [-13, 19, 24, 42, 44, 62, 65, 71, 72, 78, 93, 95, 97, 99, 108, 114, 126, 131, 156, 160, 161, 163, 173, 176, 176, 180, 182, 184, 227, 235, 239, 240, 271, 271, 274, 276], "ζ = 1/2": [-6, -6, 34, 34, 56, 56, 72, 72, 72, 72, 96, 96, 99, 99, 106, 106, 129, 129, 160, 160, 160, 160, 175, 175, 178, 178, 183, 183, 231, 231, 239, 239, 271, 271, 275, 275]}}, "density_of_states": {"bin_width_cm-1": 20, "percent_of_modes": [0, 3, 10, 10, 9, 10, 7, 6, 9, 11, 7, 5, 5, 8, 1], "percent_imaginary": 0.2}, "mean_frequency_cm-1": null, "zero_point_energy_meV_per_atom": null, "vibrational_entropy_J_per_K_mol_atoms": null, "isochoric_heat_capacity_J_per_K_mol_atoms": null}, "ground_state": {"method": "r²SCAN", "program": "our DFT code", "energy_above_hull_meV_per_atom": 70, "magnetic_order": "none"}, "notes_on_the_results": {"notes": ["There are imaginary modes at 2 of the 6 wavevectors that were calculated. The lowest calculated mode is 31i cm⁻¹ at the zone-boundary point q = (1, 0, 0) ≡ (0, 1, 0). It has 37% of its kinetic energy on Sr, 19% on Y, 16% on Ag, 16% on S and 11% on Se, and moves the atoms mostly along c. Sr moves furthest. So the crystal would distort at 0 K, unless zero-point motion prevents it. Heat can make such a structure stable, which harmonic phonons can't show.", "The sums over the modes don't count as values, since they need every mode to be real. With every imaginary mode, which is 0.2% of all, taken as a real one of the same size, the sums over the zone give a mean frequency of 147 cm⁻¹, a zero-point energy of 27.4 meV per atom, and at 298 K an entropy of 37.8 and a heat capacity of 23.7 J/(K·mol of atoms)."]}, "run_times": {"this_property": ["Our DFT code, r²SCAN single point (12 atoms, 96 k-points): 22 s on 4 vCPUs (AMD EPYC).", "Our DFT code, r²SCAN single point, 56 runs: from 12 s (12 atoms, 96 k-points) to 76 s (24 atoms, 48 k-points) on 16 vCPUs, summing to 22 min.", "Our DFT code, r²SCAN DFPT permittivity and Born charges with their ground state (12 atoms, 81 k-points, further k-points of its own for the field's response): 39 s on 16 vCPUs (AMD EPYC).", "phonopy, phonon spectrum and thermal properties from given force constants (12 atoms): 3 s on 4 vCPUs (AMD EPYC).", "phonopy, phonon density of states from given force constants (12 atoms): 3 s on 4 vCPUs (AMD EPYC).", "phonopy, phonon dispersion from given force constants (12 atoms): 2 s on 4 vCPUs (AMD EPYC).", "Together these used 6.1 vCPU-hours."]}}